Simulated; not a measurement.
{"series": "Ca through openings in monolayer 1H-WSe₂", "what_changes": "the opening", "about": "These values are gathered from the members' own records, and the series may have further members that aren't given here. A pair of members is compared in the methods that have both. The methods disagree on it if two put it in opposite orders, each by more than any stated margin, and it's otherwise too close to tell if one is within that margin. Signs are counted likewise. A percentage is null where the mean size is within the margin. Agreement between methods doesn't show that they're right.", "quantities": [{"quantity": "the barrier for one neutral atom to pass through, from where it lands on the upper face (0 where it falls into the opening; a low one can hide a deep trap, as it leaves out the energy to get away), in eV", "methods_and_checks": ["Plane-wave PAW DFT in our DFT code, on a neutral, free-standing sheet. r²SCAN+rVV10 (in TaS₂ and NbS₂, rev-vdW-DF2) relaxed the minima and paths, which the learned potential PET-MAD-S 1.6 proposed, and the other functionals are single points at its structures. The barriers are unchecked, as we found no measured one for a metal's passage through a known opening. Against related measurements, mostly on supported sheets or bulk crystals, r²SCAN+rVV10 missed two of our marks. Taking a top under the free atom's energy plus 0.3 eV as passable, it gave 4 of 5 reported outcomes (3 of them inferred with DFT's help), but not the only one that was blocked, Au at bilayer silica. For K on graphene it gave a binding 46% (0.46 eV) stronger, and a height just over 7% lower, than those on graphite, against marks of 25% and 7%. It met our marks on 6 bond lengths in graphene's holes (1.2% off on average; 4 are EXAFS fits of N-doped carbon powders) and on adatoms' sites and magnetism (5 of 6 right, but not Co's site). The search can miss a lower path or minimum. A second one, with other random starts and twice the effort, moved 5 of 58 random cases' barriers by over 0.1 eV: one down by 0.4 eV (53%), and four up by 8 to 14%. Another learned potential led DFT to a barrier over 0.1 eV lower in 2 of 27 (by 4 to 5%), and to such a deeper minimum in 1 of 28 (by 7% of its binding). Cells about twice as large moved 10 barriers by 0.05 eV on average (1.5% of their mean, but 45% of the smallest), and their binding energies by up to 7%, though the cases that depend most on the k-mesh weren't among them. In 4 cases VASP, on the same structures, differed by up to 0.02 eV in the barrier (at most 8%) and up to 0.13 eV in the binding energy (29% of that one)."], "members": [{"member": "O in place of one Se of the upper face", "note": "In r²SCAN+rVV10 the cell's moment is 2 μB at the upper landing and 0 at the top, so the barrier assumes that the spin changes freely on the way.", "r²SCAN+rVV10": 4.59, "HSE06+rVV10": 4.5, "rev-vdW-DF2": 4.68, "RPBE": 4.49}, {"member": "no defect", "r²SCAN+rVV10": 4.41, "HSE06+rVV10": 4.37, "rev-vdW-DF2": 4.34, "RPBE": 4.65}, {"member": "one Se vacancy in the upper face", "r²SCAN+rVV10": 6.19, "HSE06+rVV10": 6.12, "rev-vdW-DF2": 5.94, "RPBE": 6.21}, {"member": "one W vacancy", "note": "A trap lies on the path, out of which the atom has to climb about 2.5 eV in r²SCAN+rVV10, more than the barrier from above. On the way from below the atom meets a trap, out of which it has to climb about 2.5 eV in r²SCAN+rVV10, more than the barrier from that side. In r²SCAN+rVV10 the cell's moment is 0 μB at the upper landing and 2 at the top, so the barrier assumes that the spin changes freely on the way. In r²SCAN+rVV10 the opening holds the atom 5.3 eV more tightly than the perfect sheet does, so getting away costs more than passing.", "r²SCAN+rVV10": 0.54, "HSE06+rVV10": 0.33, "rev-vdW-DF2": 0.57, "RPBE": 0.57}, {"member": "two Se vacancies, one in each face and as close as they can be", "r²SCAN+rVV10": 4.34, "HSE06+rVV10": 4.07, "rev-vdW-DF2": 4.44, "RPBE": 4.74}, {"member": "two neighbouring Se vacancies in the upper face", "note": "In r²SCAN+rVV10 the cell's moment is 0 μB at the upper landing and 2 at the top, so the barrier assumes that the spin changes freely on the way.", "r²SCAN+rVV10": 5.1, "HSE06+rVV10": 5.2, "rev-vdW-DF2": 4.99, "RPBE": 5.14}, {"member": "a vacancy of one W and three of its Se neighbours (cut from the upper face)", "note": "In r²SCAN+rVV10 the opening holds the atom 3.4 eV more tightly than the perfect sheet does, so getting away costs more than passing.", "r²SCAN+rVV10": 0.85, "HSE06+rVV10": 0.81, "rev-vdW-DF2": 0.89, "RPBE": 0.83}, {"member": "two neighbouring empty Se columns", "note": "The highest hop stays outside the sheet, on one face, so the crossing itself is easier than the barrier. In r²SCAN+rVV10 the cell's moment is 0 μB at the upper landing and 2 at the top, so the barrier assumes that the spin changes freely on the way. In r²SCAN+rVV10 the opening holds the atom 3.0 eV more tightly than the perfect sheet does, so getting away costs more than passing. One end of the highest band was in another electronic state than its minimum, and 0.19 eV from it.", "r²SCAN+rVV10": 1.86, "HSE06+rVV10": 1.87, "rev-vdW-DF2": 2.12, "RPBE": 2.01}, {"member": "a vacancy of one W and all its six Se neighbours", "note": "In r²SCAN+rVV10 the opening holds the atom 4.6 eV more tightly than the perfect sheet does, so getting away costs more than passing. ", "r²SCAN+rVV10": 0.12, "HSE06+rVV10": 0.08, "rev-vdW-DF2": 0.01, "RPBE": 0.06}], "agreement": {"margin": 0.1, "all methods": {"on_each_member's_sign": {"agree": 8, "disagree": 0, "too_close_to_tell": 1}, "on_each_pair's_order": {"agree": 33, "too_close_to_tell": 1}}, "HSE06+rVV10 against r²SCAN+rVV10": {"on_each_member's_sign": {"agree": 8, "disagree": 0, "too_close_to_tell": 1}, "on_each_pair's_order": {"agree": 35, "disagree": 0, "too_close_to_tell": 1}, "mean_difference": -0.0722, "mean_absolute_difference_as_percent_of_the_mean_size": 3.1, "mean_absolute_difference_in_changes_between_members_as_percent_of_their_mean_size": 4.7}, "rev-vdW-DF2 against r²SCAN+rVV10": {"on_each_member's_sign": {"agree": 8, "disagree": 0, "too_close_to_tell": 1}, "on_each_pair's_order": {"agree": 35, "disagree": 0, "too_close_to_tell": 1}, "mean_difference": -0.00222, "mean_absolute_difference_as_percent_of_the_mean_size": 3.8, "mean_absolute_difference_in_changes_between_members_as_percent_of_their_mean_size": 6.6}, "RPBE against r²SCAN+rVV10": {"on_each_member's_sign": {"agree": 8, "disagree": 0, "too_close_to_tell": 1}, "on_each_pair's_order": {"agree": 33, "too_close_to_tell": 1}, "mean_difference": 0.0778, "mean_absolute_difference_as_percent_of_the_mean_size": 3.8, "mean_absolute_difference_in_changes_between_members_as_percent_of_their_mean_size": 6.8}}}, {"quantity": "the atom's binding energy in the deepest minimum that was found at the opening with the sheet's atoms in their places, from the free atom (positive where it binds), in eV", "methods_and_checks": ["Plane-wave PAW DFT in our DFT code, on a neutral, free-standing sheet. r²SCAN+rVV10 (in TaS₂ and NbS₂, rev-vdW-DF2) relaxed the minima and paths, which the learned potential PET-MAD-S 1.6 proposed, and the other functionals are single points at its structures. The barriers are unchecked, as we found no measured one for a metal's passage through a known opening. Against related measurements, mostly on supported sheets or bulk crystals, r²SCAN+rVV10 missed two of our marks. Taking a top under the free atom's energy plus 0.3 eV as passable, it gave 4 of 5 reported outcomes (3 of them inferred with DFT's help), but not the only one that was blocked, Au at bilayer silica. For K on graphene it gave a binding 46% (0.46 eV) stronger, and a height just over 7% lower, than those on graphite, against marks of 25% and 7%. It met our marks on 6 bond lengths in graphene's holes (1.2% off on average; 4 are EXAFS fits of N-doped carbon powders) and on adatoms' sites and magnetism (5 of 6 right, but not Co's site). The search can miss a lower path or minimum. A second one, with other random starts and twice the effort, moved 5 of 58 random cases' barriers by over 0.1 eV: one down by 0.4 eV (53%), and four up by 8 to 14%. Another learned potential led DFT to a barrier over 0.1 eV lower in 2 of 27 (by 4 to 5%), and to such a deeper minimum in 1 of 28 (by 7% of its binding). Cells about twice as large moved 10 barriers by 0.05 eV on average (1.5% of their mean, but 45% of the smallest), and their binding energies by up to 7%, though the cases that depend most on the k-mesh weren't among them. In 4 cases VASP, on the same structures, differed by up to 0.02 eV in the barrier (at most 8%) and up to 0.13 eV in the binding energy (29% of that one)."], "members": [{"member": "O in place of one Se of the upper face", "r²SCAN+rVV10": 1.96, "HSE06+rVV10": 1.7, "rev-vdW-DF2": 1.6, "RPBE": 0.85}, {"member": "no defect", "r²SCAN+rVV10": 0.97, "HSE06+rVV10": 0.75, "rev-vdW-DF2": 0.65, "RPBE": 0.06}, {"member": "one Se vacancy in the upper face", "r²SCAN+rVV10": 3.5, "HSE06+rVV10": 3.38, "rev-vdW-DF2": 2.87, "RPBE": 2.33}, {"member": "one W vacancy", "r²SCAN+rVV10": 6.26, "HSE06+rVV10": 6.38, "rev-vdW-DF2": 5.48, "RPBE": 4.72}, {"member": "two Se vacancies, one in each face and as close as they can be", "r²SCAN+rVV10": 3.18, "HSE06+rVV10": 3.05, "rev-vdW-DF2": 2.7, "RPBE": 2.12}, {"member": "two neighbouring Se vacancies in the upper face", "r²SCAN+rVV10": 3.53, "HSE06+rVV10": 3.41, "rev-vdW-DF2": 2.94, "RPBE": 2.4}, {"member": "a vacancy of one W and three of its Se neighbours (cut from the upper face)", "r²SCAN+rVV10": 4.36, "HSE06+rVV10": 4.19, "rev-vdW-DF2": 3.91, "RPBE": 3.41}, {"member": "two neighbouring empty Se columns", "note": "One end of the highest band was in another electronic state than its minimum, and 0.19 eV from it.", "r²SCAN+rVV10": 3.92, "HSE06+rVV10": 3.84, "rev-vdW-DF2": 3.33, "RPBE": 2.74}, {"member": "a vacancy of one W and all its six Se neighbours", "r²SCAN+rVV10": 5.6, "HSE06+rVV10": 5.39, "rev-vdW-DF2": 5.08, "RPBE": 4.65}], "agreement": {"margin": 0.1, "all methods": {"on_each_member's_sign": {"agree": 8, "disagree": 0, "too_close_to_tell": 1}, "on_each_pair's_order": {"agree": 34, "disagree": 0}}, "HSE06+rVV10 against r²SCAN+rVV10": {"on_each_member's_sign": {"agree": 9, "disagree": 0}, "on_each_pair's_order": {"agree": 35, "disagree": 0, "too_close_to_tell": 1}, "mean_difference": -0.132, "mean_absolute_difference_as_percent_of_the_mean_size": 4.3, "mean_absolute_difference_in_changes_between_members_as_percent_of_their_mean_size": 6.2}, "rev-vdW-DF2 against r²SCAN+rVV10": {"on_each_member's_sign": {"agree": 9, "disagree": 0}, "on_each_pair's_order": {"agree": 35, "disagree": 0, "too_close_to_tell": 1}, "mean_difference": -0.524, "mean_absolute_difference_as_percent_of_the_mean_size": 14.2, "mean_absolute_difference_in_changes_between_members_as_percent_of_their_mean_size": 8.7}, "RPBE against r²SCAN+rVV10": {"on_each_member's_sign": {"agree": 8, "disagree": 0, "too_close_to_tell": 1}, "on_each_pair's_order": {"agree": 34, "disagree": 0}, "mean_difference": -1.11, "mean_absolute_difference_as_percent_of_the_mean_size": 30.0, "mean_absolute_difference_in_changes_between_members_as_percent_of_their_mean_size": 10.7}}}]}